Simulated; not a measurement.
{"what": "The least recoil energy that knocks HfF₂ off a surface, as in sputtering and in the ion step of plasma atomic layer etching", "surface": "fluorinated monoclinic HfO₂(001), with 7.6 bridging F per nm²", "kick": "It's given to the group HfF₂, led by its Hf, with ligands that it shared with its neighbours, along the outward normal. All its atoms get the same velocity, whereas a real collision usually hits one. Of a recoil of the Hf alone, only 82% would be the motion of the group as a whole, so its threshold could be quite different.", "series": "Other records change the material, its ending, the modifier, its coverage, the kicked atoms or the angle.", "method": "Born–Oppenheimer molecular dynamics in plane-wave PAW DFT, with r²SCAN in VASP, a cutoff of 400 eV and no dipole correction. It has Γ alone, Gaussian smearing of 0.08 eV, whose free energy it follows, and the PAW files F, Hf_pv and O.", "search": "The kicked atoms are given one common velocity, and the rest start still, at 0 K. Velocity Verlet moves them on VASP's forces, with no thermostat and a time step that keeps each move under about 0.1 Å. As bonds stretch, the electrons are solved again from spin-polarised starts, and a lower state is taken. A trial near the threshold then goes back to about where that state became the lower. The energy that it still gains is added to the outward motion of the kicked atoms and their ligands. A trial ends once the leading atom has turned back, or has come clear, with whatever it carries, by 2.5 Å more than the covalent radii's sum and at least 4 Å, or by 0.8 Å less once it's over the whole slab and pulled by under 0.2 eV/Å. One that does neither in 1.6 ps or 700 steps, or that nears the slab's next image, counts as not leaving. One that is clear counts as leaving if it has energy to spare. That is its kinetic energy along the normal, less the binding that remains and the numerical drift of the total energy, of which a hot molecule, or one with atoms that weren't kicked, is charged only its rise's share. The binding comes from the slab and the fragment calculated apart, each neutral and as it stands. Kicks are tried until one that takes it off and one that doesn't lie within 6%. That assumes that a stronger kick never does less, which can fail where the atom runs into others or can take them with it. Where that seemed likely, a weaker kick was tried too.", "limits": "This is one site and one direction, and counts only the first flight. What leaves is taken to be neutral, and the electrons stay in their lowest state that was found. Their total spin is free to change, which a real flight may be too quick for, and would then cost more. There are no vibrations, which would spread the threshold, and no spin–orbit coupling, which would lower it for a heavy open-shell atom. It isn't the ion energy at which sputtering begins, since an ion passes on only part of its energy, and that has to be turned outwards.", "check_against_measurements": "Three thresholds in r²SCAN were checked against electron-beam damage. A threshold's largest part is the energy to free an atom, which was checked by 24 elements' cohesive energies, without zero-point or spin–orbit terms. In r²SCAN those are a mean of 0.36 eV (6%) off, and the differences between elements 0.51 eV (25%), of which 94% have the right sign. The three thresholds meet the marks that were set beforehand, and those differences miss theirs, of 20%. Neither check has a surface of this sort, so it's unchecked.", "slab": "Hf₃₂F₁₆O₅₆, over 106 Å². The slab was cut from the bulk crystal, with 4 trilayers, of which the lowest is held. Water was split on it, at places that were sought with the learned potential PET-MAD and ranked in r²SCAN+rVV10, and each OH was then replaced by F. Its back has the same ending, which is held too. A form in which half of the F have changed places with O is lower by about 0.01 eV for each F. A search found a rearranged form of the unmodified surface that r²SCAN+rVV10 puts 0.20 eV a cell lower, which wasn't used. Its lattice is r²SCAN+rVV10's, from our DFT code. Its free atoms were relaxed in r²SCAN in VASP, to a largest force of 0.04 eV/Å.", "threshold_in_r²SCAN": {"eV": 15.2, "between_eV": [15.0, 15.49], "found": "as the middle of those two kicks, to within 1.6%", "the_Hf_leaves_just_above_it_as": "HfF₂O"}, "the_kicked_atoms": {"about": "In r²SCAN, before the kick. Bonds are judged by distance, up to 1.25 times the covalent radii's sum, but none is counted between a compound's cations, and only one for an H on a non-metal. Bader's charges scatter by about 0.1 e between like atoms.", "kicked_mass_Da": 216.5, "depth_of_the_Hf_under_the_highest_atom_Å": 1.13, "bonds_to_the_rest_Å": {"Hf–O": [1.92, 2.03, 2.1, 2.15], "F–Hf": [2.12, 2.13]}, "bonds_within_the_group_Å": {"Hf–F": [2.08, 2.12]}, "in_the_way": "Going straight, a kicked Hf would pass 1.69 Å from O 98. They're 1.92 Å apart at rest, and their covalent radii sum to 2.41. That atom is carried off too.", "Bader_charges_e": {"the_kicked_Hf": 2.63, "the_whole_group": 1.14, "mean_of_the_atoms_that_hold_it": {"Hf": 2.66, "O": -1.28}}, "the_slab's_gap_on_these_k_points_eV": 4.82}, "frozen_removal_energy": {"about": "The energy to take the kicked atoms far away with every atom frozen, theirs and the slab's, as single points on the r²SCAN structure. The slab and the free atoms are each neutral, and each the lowest that a few starting spins led to. The other methods start from r²SCAN's electronic states, and only rVV10 has long-range dispersion. Nothing relaxes, so it's more than a desorption energy.", "eV": {"r²SCAN": 17.64, "r²SCAN+rVV10": 18.12, "PBEsol": 17.31, "RPBE": 14.77, "HSE06": 17.38}, "the_methods": "agree that it costs energy", "spread_eV": 3.35, "spread_%_of_r²SCAN's": 19.0, "moments_in_r²SCAN_μB": {"free HfF₂": 0, "the slab that is left": 2.0}}, "trials_in_r²SCAN": [{"kick_eV": 15.0, "outcome": "the Hf turned back", "after_fs": 275, "steps_calculated": 96, "highest_rise_of_the_group's_centre_Å": 3.56, "drift_of_the_total_energy_%_of_the_kick": 4.0}, {"kick_eV": 15.49, "outcome": "HfF₂O leaves", "after_fs": 306, "steps_calculated": 106, "highest_rise_of_the_group's_centre_Å": 4.64, "binding_that_remains_eV": 0.23, "spare_eV": 0.01, "drift_of_the_total_energy_%_of_the_kick": 3.7}, {"kick_eV": 15.99, "outcome": "HfF₂O leaves", "after_fs": 280, "steps_calculated": 98, "highest_rise_of_the_group's_centre_Å": 4.98, "binding_that_remains_eV": 0.18, "spare_eV": 0.84, "drift_of_the_total_energy_%_of_the_kick": 3.5}, {"kick_eV": 17.04, "outcome": "HfF₂O leaves", "after_fs": 211, "steps_calculated": 76, "highest_rise_of_the_group's_centre_Å": 4.68, "kinetic_energy_along_the_normal_eV": 3.0, "binding_that_remains_eV": 0.26, "spare_eV": 2.48, "drift_of_the_total_energy_%_of_the_kick": 2.2}, {"kick_eV": 19.36, "outcome": "HfF₂O leaves", "after_fs": 167, "steps_calculated": 64, "highest_rise_of_the_group's_centre_Å": 4.56, "kinetic_energy_along_the_normal_eV": 5.55, "binding_that_remains_eV": 0.23, "spare_eV": 5.01, "drift_of_the_total_energy_%_of_the_kick": 2.1}, {"kick_eV": 25.0, "outcome": "HfF₂O leaves", "after_fs": 120, "steps_calculated": 54, "highest_rise_of_the_group's_centre_Å": 4.33, "kinetic_energy_along_the_normal_eV": 10.99, "binding_that_remains_eV": 0.25, "spare_eV": 10.53, "drift_of_the_total_energy_%_of_the_kick": 0.9}], "the_slowest_flight_that_left": {"about": "In r²SCAN, after the kick of 15.49 eV. The rise, the kinetic energy and the pull are along the normal, for the centre of mass of the kicked atoms with any ligands that hung on them, less any that have broken away. Their moment is that within the PAW spheres, which hold only part of it.", "columns": ["fs", "rise_Å", "kinetic_energy_eV", "the_cell's_potential_energy_eV", "pull_back_eV_per_Å", "moment_μB"], "rows": [[15.17, 0.55, 12.99, 2.05, 6.52, 0.0], [31.34, 1.06, 9.92, 4.26, 5.21, 0.0], [49.08, 1.55, 7.64, 6.51, 4.27, 0.0], [70.08, 2.06, 5.34, 8.88, 5.18, 0.0], [94.08, 2.51, 3.01, 10.15, 3.88, 0.0], [127.39, 3.01, 2.06, 10.55, 3.16, 0.0], [171.31, 3.53, 1.29, 10.55, 1.57, 0.0], [219.21, 4.01, 0.81, 11.07, 1.18, 0.0], [284.89, 4.51, 0.5, 10.72, 2.26, 0.0]], "hardest_pull_eV_per_Å": 6.56, "at_a_rise_of_Å": 0.46, "as_HfF₂O_comes_clear": {"angle_from_the_normal_deg": 51, "kinetic_energy_of_its_sideways_motion_eV": 0.79, "kinetic_energy_of_its_rotation_and_vibration_eV": 0.82, "kinetic_energy_of_the_slab_eV": 3.13, "largest_move_of_an_atom_of_the_slab_Å": 0.67}}, "tests_of_the_method": {"The frozen removal energy in r²SCAN on a shifted 2×2 mesh": {"eV": 17.67, "difference_eV": 0.02, "difference_%": 0.1}, "The whole search in r²SCAN in a cell of twice the area, which may have fewer k-points": {"eV": 14.94, "difference_eV": -0.3, "difference_%": -2.0, "between_eV": [14.82, 15.63]}}, "structure": {"about": "In Å, with atoms counted from 0.", "cell": [[10.179, 0.0, 0.0], [0.0, 10.368, 0.0], [0.0, 0.0, 24.4]], "symbols": ["F", "F", "F", "F", "O", "O", "O", "O", "F", "F", "F", "F", "Hf", "Hf", "Hf", "Hf", "Hf", "Hf", "Hf", "Hf", "O", "O", "O", "O", "O", "O", "O", "O", "O", "O", "O", "O", "O", "O", "O", "O", "Hf", "Hf", "Hf", "Hf", "Hf", "Hf", "Hf", "Hf", "O", "O", "O", "O", "O", "O", "O", "O", "O", "O", "O", "O", "O", "O", "O", "O", "Hf", "Hf", "Hf", "Hf", "Hf", "Hf", "Hf", "Hf", "O", "O", "O", "O", "O", "O", "O", "O", "O", "O", "O", "O", "O", "O", "O", "O", "Hf", "Hf", "Hf", "Hf", "Hf", "Hf", "Hf", "Hf", "F", "F", "F", "F", "O", "O", "O", "O", "F", "F", "F", "F"], "positions": [[4.031, 1.17, 2.0], [4.032, 6.354, 2.0], [9.121, 1.17, 2.0], [9.121, 6.354, 2.0], [4.256, 8.927, 2.235], [9.346, 8.927, 2.235], [4.256, 3.742, 2.235], [9.346, 3.743, 2.235], [6.488, 6.151, 2.609], [6.487, 0.966, 2.609], [1.398, 0.966, 2.609], [1.398, 6.151, 2.609], [8.123, 10.096, 3.149], [8.124, 4.912, 3.149], [3.034, 10.096, 3.149], [3.034, 4.912, 3.149], [0.0, 7.572, 3.374], [0.001, 2.387, 3.374], [5.09, 7.572, 3.374], [5.09, 2.387, 3.374], [6.765, 3.53, 3.748], [1.676, 8.714, 3.748], [1.676, 3.53, 3.748], [6.765, 8.714, 3.748], [8.695, 6.424, 4.466], [3.606, 1.24, 4.466], [8.695, 1.24, 4.466], [3.606, 6.424, 4.466], [9.116, 9.081, 4.772], [4.026, 9.08, 4.772], [9.116, 3.896, 4.772], [4.026, 3.896, 4.772], [5.937, 6.788, 5.261], [5.937, 1.603, 5.261], [0.847, 6.788, 5.261], [0.847, 1.603, 5.261], [2.455, 2.775, 5.661], [2.455, 7.959, 5.66], [7.545, 2.775, 5.66], [7.545, 7.959, 5.66], [9.798, 5.414, 6.113], [9.798, 0.23, 6.113], [4.709, 5.414, 6.113], [4.709, 0.23, 6.113], [1.268, 4.217, 6.449], [6.357, 4.217, 6.449], [1.268, 9.401, 6.449], [6.357, 9.401, 6.449], [8.232, 6.509, 7.042], [8.232, 1.325, 7.043], [3.143, 6.509, 7.043], [3.143, 1.325, 7.043], [3.614, 3.846, 7.347], [3.614, 9.03, 7.347], [8.704, 3.846, 7.347], [8.704, 9.03, 7.347], [0.397, 0.952, 7.949], [5.487, 0.952, 7.949], [5.487, 6.136, 7.949], [0.397, 6.136, 7.949], [2.049, 4.94, 8.28], [2.049, 10.124, 8.28], [7.139, 4.939, 8.28], [7.139, 10.124, 8.28], [9.386, 7.585, 8.732], [9.386, 2.401, 8.732], [4.297, 7.585, 8.732], [4.297, 2.401, 8.732], [0.824, 8.743, 9.12], [0.824, 3.559, 9.12], [5.914, 8.743, 9.12], [5.913, 3.559, 9.12], [2.722, 6.458, 9.623], [7.812, 6.458, 9.623], [2.722, 1.273, 9.623], [7.812, 1.274, 9.623], [3.157, 9.112, 9.92], [8.246, 3.928, 9.92], [3.157, 3.928, 9.92], [8.246, 9.112, 9.92], [5.063, 1.662, 10.661], [10.152, 1.663, 10.661], [10.153, 6.847, 10.661], [5.063, 6.847, 10.661], [6.748, 7.967, 11.01], [6.748, 2.783, 11.01], [1.659, 7.967, 11.01], [1.658, 2.783, 11.01], [3.708, 0.272, 11.246], [3.708, 5.456, 11.246], [8.798, 0.272, 11.246], [8.797, 5.456, 11.246], [0.27, 4.223, 11.743], [5.36, 9.408, 11.744], [0.27, 9.407, 11.743], [5.36, 4.223, 11.743], [2.487, 6.626, 12.159], [7.577, 6.626, 12.158], [2.487, 1.442, 12.158], [7.577, 1.441, 12.158], [7.804, 9.194, 12.373], [7.804, 4.01, 12.373], [2.715, 9.194, 12.372], [2.714, 4.01, 12.373]], "held_atoms": [0, 1, 2, 3, 4, 5, 6, 7, 8, 9, 10, 11, 12, 13, 14, 15, 16, 17, 18, 19, 20, 21, 22, 23, 24, 25, 26, 27], "kicked_atoms": [88, 102, 93], "direction_of_the_kick": [0, 0, 1], "moves_of_over_0.2_Å_by_the_end_of_the_trial_at_15.49_eV": {"O 49": [0.17, 0.14, -0.04], "Hf 67": [0.17, -0.09, 0.33], "O 69": [-0.04, 0.02, 0.27], "O 70": [0.02, -0.04, 0.2], "O 74": [-0.06, 0.16, 0.15], "O 77": [0.14, -0.09, 0.21], "O 79": [0.13, -0.2, 0.06], "O 80": [0.08, 0.31, 0.12], "O 81": [0.19, -0.34, 0.34], "O 83": [0.04, -0.02, 0.21], "Hf 84": [0.21, -0.25, -0.06], "Hf 85": [0.08, 0.15, 0.16], "Hf 86": [0.12, -0.11, -0.15], "Hf 88": [-1.27, 0.53, 4.75], "Hf 91": [0.38, -0.2, 0.19], "F 92": [0.28, -0.16, 0.32], "F 93": [-1.17, 2.31, 3.8], "F 94": [0.07, -0.25, -0.03], "F 95": [0.17, 0.18, 0.25], "O 97": [0.18, -0.22, -0.04], "O 98": [-0.94, -0.76, 2.38], "F 100": [-0.27, -0.09, -0.04], "F 101": [0.31, -0.04, 0.29], "F 102": [-1.4, 3.16, 4.39], "F 103": [0.23, -0.63, 0.02]}}, "run_times": ["r²SCAN relaxation in VASP, 2 runs (104 to 208 atoms): 489 to 1,318 s each on 32 vCPUs (AMD EPYC, Intel Xeon).", "single point in VASP (r²SCAN), 11 runs (100 to 204 atoms): 113 to 1,540 s each on 32 vCPUs (AMD EPYC, Intel Xeon).", "single points of a free atom or molecule in VASP, in several spin states (r²SCAN), 8 runs (3 to 4 atoms): 123 to 312 s each on 16 vCPUs (AMD EPYC, Intel Xeon).", "a leg of a r²SCAN trajectory in VASP, 25 runs (104 to 208 atoms): 128 to 6,110 s each on 32 vCPUs (AMD EPYC, Intel Xeon).", "single points in VASP (r²SCAN, r²SCAN+rVV10, PBEsol, RPBE), 2 runs (101 to 104 atoms): 178 to 589 s each on 32 vCPUs (AMD EPYC).", "single points of a free atom or molecule in VASP, in several spin states (r²SCAN, r²SCAN+rVV10, PBEsol, RPBE) (3 atoms): 476 s on 16 vCPUs (AMD EPYC).", "r²SCAN single point in VASP, with Bader's charges by critic2 (104 atoms): 116 s on 32 vCPUs (AMD EPYC).", "single points in VASP (r²SCAN, HSE06), 2 runs (101 to 104 atoms): 668 to 1,813 s each on 32 vCPUs (AMD EPYC).", "single points of a free atom or molecule in VASP, in several spin states (r²SCAN, HSE06) (3 atoms): 627 s on 16 vCPUs (AMD EPYC)."]}